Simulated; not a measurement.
{"material": "amorphous Sn₈₀In₂₀ oxide", "nominal_atomic_percent": {"In": 6.9, "O": 65.52, "Sn": 27.59}, "how_its_cells_were_made": "The learned potential PET-MAD-S 1.6 cooled 6 melts of about 100 atoms (starting temperature 3300 to 3700 K) at 72 to 230 K/ps, with its pressure corrected to DFT's, to 45% of their starting temperature, and then to 300 K in a few ps. VASP, in r²SCAN+rVV10 without spin, then relaxed each glass's atoms and volume at 0 K. Springs kept the hot anions from pairing. So fast a quench leaves more disorder than a real glass has, and the composition may really crystallise or unmix.", "cells": 6, "density": {"method": "The volume that VASP's r²SCAN+rVV10 gave after the learned potential's quench.", "known_error": "It was 4% from the measured density (root mean square) in 45 oxide glasses and dense films.", "g_per_cm3": 6.54}, "thermal_conductivity": {"method": "Calculated by the harmonic theory of Allen and Feldman, in r²SCAN+rVV10 without spin, by our plane-wave PAW DFT code. That relaxed each cell's atoms again at its volume, to 0.003 eV/Å, and found its force constants by perturbation theory, at 500 eV and Γ. They were interpolated to 4×4×4 wavevectors, with the long-ranged forces of the Born charges. A mode's diffusivity sums its couplings to the others by the heat flux, and we gave that sum's delta function a Gaussian's standard deviation of 1 to 1.2 meV, which is four spacings of the lower half of the modes. The modes have Bose–Einstein statistics, and the structure is frozen at every temperature. Anharmonicity, the long free paths of sound waves, any electrons' heat and a film's interfaces are left out.", "known_error": "It usually reads low, and it failed its check on films. For about 55 bulk oxide glasses at room temperature, it gave a median 0.8 of the measured value, and 0.65 to 1.1 for eight in ten. About a quarter of those were measured as diffusivities, which we multiplied by our own heat capacities. For 19 oxide and nitride films the median was 0.8 too, but that range was 0.5 to 1.6, and it predicted the changes between one laboratory's films no better than assuming none. In–Zn and In–Ga–Zn oxides read 0.45 to 0.75, and no oxide of Hf or Zr could be checked. Other temperatures are nearly unchecked, and the cold values can be much lower still, as Si₃N₄'s was at 100 K.", "numerical_tests": "In tests on three to fourteen oxide cells each, other k-points, a higher cutoff or HSE06 moved the value at 300 K by under 2%. Twice the atoms moved Al₂O₃'s by 2%, and SiO₂'s by −1 ± 8%. VASP's force constants, with our own sum, agreed within 3% in two cells.", "cautions": ["Some of these results are doubtful; see the notes after them."], "at_300_k_w_per_m_k": 0.787, "its_standard_error_over_the_cells": 0.02, "by_cell_at_300_k_w_per_m_k": {"1": 0.882, "2": 0.76, "3": 0.751, "4": 0.734, "5": 0.8, "6": 0.795}, "thermal_diffusivity_at_300_k_mm2_per_s": 0.324, "by_temperature_w_per_m_k": {"100 K": 0.422, "150 K": 0.565, "200 K": 0.665, "250 K": 0.737, "300 K": 0.787, "400 K": 0.849, "500 K": 0.883, "600 K": 0.903}, "notes_on_the_results": {"cautions": ["In cell 6, some interpolated modes away from Γ are imaginary, and are left out."]}}, "minimum_thermal_conductivity": {"method": "Cahill and Pohl's formula, for comparison, with the speeds of sound from Voigt's averages of VASP's r²SCAN+rVV10 elastic constants. For those a learned potential proposed how the ions follow a strain.", "known_error": "For about 75 oxides and nitrides, the value at 300 K was a median 1.0 times the measured one, and 0.7 to 1.6 for eight in ten. Such cells' Young's moduli average about a fifth under the measured ones, so the speeds are probably a tenth low.", "longitudinal_and_transverse_speeds_km_per_s": [5.03, 2.58], "at_300_k_w_per_m_k": 0.92, "at_high_temperature_w_per_m_k": 1.0}, "thermodynamics": {"method": "Our harmonic sums over the same r²SCAN+rVV10 modes of our DFT code, at constant volume.", "known_error": "They weren't checked against measurements. They leave out anharmonicity, expansion, the glass transition and the configurational entropy.", "heat_capacity_j_per_g_k": {"100 K": 0.156, "150 K": 0.233, "200 K": 0.293, "250 K": 0.338, "300 K": 0.37, "400 K": 0.412, "500 K": 0.436, "600 K": 0.45}, "vibrational_entropy_at_300_k_j_per_k_and_mole_of_atoms": 20.2, "zero_point_energy_mev_per_atom": 67.2}, "vibrations": {"method": "Our sums over the same harmonic r²SCAN+rVV10 modes and Allen–Feldman diffusivities of our DFT code, with the cells pooled. A participation ratio is 1 where all atoms share a mode's energy equally.", "known_error": "They weren't checked against measurements. In four cells of various glasses, VASP's wavenumbers agreed within about 5 cm⁻¹ (root mean square). So small a cell describes the lowest band poorly, and overstates a localised mode's participation ratio.", "columns": ["per cent of the modes", "their mean diffusivity in mm²/s", "per cent of the conductivity at 300 K", "their mean participation ratio at Γ", "per cent of the infrared intensity at Γ, by the Born charges of every cell"], "by_wavenumber_per_cm": {"0 to 50": [1.5, 0.949, 5.8, 0.16, 0.2], "50 to 100": [7.6, 0.514, 15.6, 0.25, 1.0], "100 to 150": [10.2, 0.431, 17.3, 0.3, 1.8], "150 to 200": [9.8, 0.381, 14.3, 0.37, 4.1], "200 to 250": [9.4, 0.312, 10.8, 0.39, 6.8], "250 to 300": [7.8, 0.243, 6.8, 0.38, 7.8], "300 to 350": [6.3, 0.203, 4.2, 0.3, 8.9], "350 to 400": [5.7, 0.199, 3.6, 0.26, 9.8], "400 to 450": [5.9, 0.241, 4.1, 0.27, 12.9], "450 to 500": [6.9, 0.283, 5.2, 0.29, 13.4], "500 to 550": [6.1, 0.283, 4.2, 0.29, 9.8], "550 to 600": [5.5, 0.248, 3.1, 0.25, 7.2], "600 to 650": [5.5, 0.211, 2.3, 0.22, 6.1], "650 to 700": [4.9, 0.18, 1.6, 0.18, 4.9], "700 to 750": [3.8, 0.135, 0.8, 0.12, 2.9], "750 to 800": [2.3, 0.058, 0.2, 0.06, 1.7], "800 to 850": [0.7, 0.016, 0.0, 0.03, 0.5], "850 to 900": [0.2, 0.014, 0.0, 0.02, 0.2]}}, "dielectric_response": {"method": "Perturbation theory in r²SCAN+rVV10 by our DFT code, on a shifted 2×2×2 mesh, with the ions' part from the harmonic modes at Γ. One soft mode can dominate that part in a cell, so these are medians over every cell.", "known_error": "These weren't themselves checked against measurements. In 356 oxide cells both constants were a median 2% above those of a method in VASP, whose static constant erred by about 25% against measured oxides. That one was 1.6 to 1.8 times too high for five of nine films with much La or Zr, and only 0.4 to 0.6 of the four highest measured constants, those of Nb₂O₅, SrTa₂O₆, LaLuO₃ and a bismuth borate.", "electronic_dielectric_constant": 4.31, "static_dielectric_constant": 15.1, "mean_born_charges_e": {"In": 3.4, "O": -2.08, "Sn": 4.08}}, "notes_on_the_results": {"remarks": ["1 of the 6 melts showed Bragg peaks at first, and ended amorphous only when cooled again, faster."]}, "run_times": ["r²SCAN+rVV10 relaxation, perturbation theory with a field and Allen–Feldman sums in our DFT code, 6 runs (96 to 104 atoms): 600 to 805 s each on 16 vCPUs (AMD EPYC)."]}